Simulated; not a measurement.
{"formula": "Fr2RbFeF6", "space_group": "Fm-3m", "property": "magnetic ordering temperature, exchange couplings and magnons", "method": {"name": "r²SCAN+U (U = 2.5 eV on Fe) fit to collinear orders' energies, with a classical Monte Carlo", "program": "The DFT code and UppASD 6.0.2", "known_error": "On oxides and fluorides with a U it was mostly too low, and came within a quarter of the measured ordering temperature for 7 of 9 in our first test but only 1 of 11 in a second, where it gave 0.1 to 2 times the measured one, and it was far too high for a ferromagnetic iodide."}, "notes": ["These values belong to the calculated collinear order, which may well not be the real one, and another order would have others.", "The couplings are from the energies of collinear orders, with the relaxed crystal held. 10 runs were made, in cells of up to 40 atoms. The k-meshes have 12 to 36 points.", "The model leaves out anisotropy, which can hold a collinear order against a small gain.", "The Curie–Weiss temperature is much rougher than an ordering temperature, and can have the wrong sign where couplings compete.", "A coupling's neighbours are the number of such pairs that an atom of its first site has, on average.", "With the same couplings, quantum spins S would have mean-field and Curie–Weiss temperatures (S + 1)/S times as large as these classical ones.", "With a U the couplings and magnons may still be too strong. Classical spins order too low, which can hide that in the temperature.", "The values leave out spin–orbit coupling.", "The remaining notes are on the crystal's structure and ground state.", "Nearly all the compounds of Fr from which the hull is built are copies of like elements' compounds, so a missing competing phase is likelier than usual.", "In our tests on five chlorides and bromides, the gap in r²SCAN with a U was up to 1.5 eV too narrow. We have tested no fluoride, whose gap may be several eV too narrow.", "r²SCAN+U can choose the wrong magnetic order, or give one to a crystal that really has none."], "caution": "Some of these results are doubtful; see the notes after them.", "structure": {"cell": {"a": 9.31}, "sites": [["Fr", "8c", 0.25, 0.25, 0.25], ["Rb", "4a", 0, 0, 0], ["Fe", "4b", 0.5, 0.5, 0.5], ["F", "24e", 0.2905, 0, 0]], "relaxed_in": "r²SCAN+U (U = 2.5 eV on Fe)", "starting_structure": "a guess, made by putting other elements into another crystal's structure, with its cell estimated from like compounds, by learned potentials and a fit to DFT's volumes"}, "values": {"curie_temperature_K": null, "mean_field_temperature_K": null, "curie_weiss_temperature_K": -1.0, "model_keeps_the_order": false, "magnon_bandwidth_meV": null, "mean_spins_with_what_they_induce_μB": {"Fe": 5.0}, "chief_couplings": [{"pair": "Fe–Fe", "distance_Å": 6.58, "neighbours": 12, "J_meV": 0.0}, {"pair": "Fe–Fe", "distance_Å": 9.31, "neighbours": 6, "J_meV": -0.04}]}, "ground_state": {"method": "r²SCAN+U", "program": "dft", "energy_above_hull_meV_per_atom": 0, "magnetic_order": "ferromagnetic", "kind_of_order_is_decided_in_this_method": false}, "notes_on_the_results": {"notes": ["They are fitted to E = −Σ J e·e over pairs of unit vectors, so a positive J favours parallel spins. There are 2 couplings, out to 9.3 Å, which take in those of longer bonds. The fit misses the energies by 0.00 meV per spin, where those energies span 0.26 meV per spin. One of the orders lies 0.26 meV per spin below the calculated order.", "All of one atom's couplings add up to: Fe −0.27 meV.", "Cooled in UppASD, the model ends in a spiral or canted state, 0.26 meV per spin below this order. In that state the Fe–Fe pairs at 6.58 Å that are parallel in this order have a mean cosine of 0.00, and the Fe–Fe pairs at 9.31 Å that are parallel in this order have a mean cosine of −1.00.", "In a classical Monte Carlo (UppASD) the cooled state orders at 0.74 K, against 1.0 K in mean field. Since that state isn't the collinear order that was calculated, neither of its temperatures is given as a value. The order's stiffness depends on distant couplings, which stand in for all longer ones, so the Monte Carlo's figure is rough.", "The remaining notes are on the crystal's structure and ground state.", "The magnetic order is undecided, since the lowest states are too close to rank with confidence.", "The gap depends on the order: in r²SCAN+U and on the same k-points, another state, with opposed spins and no net moment, has a gap that is 0.13 eV wider."]}, "run_times": {"this_property": ["r²SCAN+U single point, 4 runs (20 atoms, 36 k-points, spin-polarised): 63 to 86 s each on 4 vCPUs (Intel Xeon), summing to 4.7 min.", "r²SCAN+U single point, 6 runs (40 atoms, spin-polarised): from 33 s (12 k-points) to 59 s (16 k-points) on 16 vCPUs (Intel Xeon), summing to 4.4 min.", "UppASD, classical Heisenberg Monte Carlo temperature scan with the model's ground state (1 spin and 9 couplings per cell, supercells of some thousands of spins): 17 s on 16 vCPUs (Intel Xeon).", "Together these used 94 vCPU-minutes."]}}